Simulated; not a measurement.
{"formula": "Ta2RuPdSn2", "space_group": "I-42d", "property": "spin–orbit splittings at the band edges", "method": {"name": "r²SCAN with spin–orbit coupling", "program": "dft", "known_error": "In our tests on 11 semiconductors with no atom heavier than tellurium, r²SCAN's split-off energies were typically 5% under the measured ones (in Carrier and Wei, arXiv:cond-mat/0403409), while its gaps are usually too narrow, and its spin splittings have had only one test against measurement (Sakano et al., arXiv:1205.3005)."}, "notes": ["The bands, and so the gap, were made self-consistent with spin–orbit coupling, with no atom moved.", "Coordinates of k are in the reciprocal axes of the conventional cell.", "The remaining notes are on the crystal's structure and ground state.", "In an intermetallic compound, boride, carbide or silicide of a transition metal, the gap in r²SCAN can be too wide as well as too narrow."], "structure": {"cell": {"a": 6.193, "c": 12.35}, "sites": [["Ta", "8d", 0.239, 0.25, 0.125], ["Ru", "4a", 0, 0, 0], ["Pd", "4b", 0, 0, 0.5], ["Sn", "8d", 0.7486, 0.25, 0.125]], "relaxed_in": "r²SCAN", "starting_structure": "a calculated one from the Open Quantum Materials Database"}, "values": {"r²SCAN_gap_without_the_coupling_eV": 0.92, "r²SCAN_gap_with_the_coupling_eV": 0.84, "valence_top_at": "near k = (0.43, 0.43, 0.69)", "conduction_bottom_at": "near k = (0.02, 0, 0.94)", "valence_spin_splitting_meV": 71, "valence_spin_splitting_coefficient_α_eV_Å": 0.18, "conduction_spin_splitting_meV": 8}, "ground_state": {"method": "r²SCAN", "program": "dft", "energy_above_hull_meV_per_atom": 50, "magnetic_order": "none"}, "notes_on_the_results": {"notes": ["Without the coupling, neither edge is a threefold level that lies clear of the other bands, so no split-off energy is given.", "Spins at the valence edge: the band's two branches lie 71 meV apart. The edge lies 0.185 Å⁻¹ from the zone-boundary point k = (0.5, 0.5, 0), where time reversal makes them meet, and 21 meV higher than the band there. Near that point they part by 2αk, with a linear coefficient α of 0.18 eV Å along [0 0 1], 0.14 along [1 1 0], and next to nothing at right angles to both. The two branches carry next to no spin. What they have is about 7% of a full spin, and its share on one axis, 100%, doesn't count.", "Spins at the conduction edge: the band's two branches lie 7.9 meV apart. The edge lies 0.038 Å⁻¹ from the zone-boundary point k = (0, 0, 1), where time reversal makes them meet, and 8.4 meV lower than the band there. That is more than the splitting, so the edge has been moved by something else, and no linear coefficient describes it."]}, "run_times": {"this_property": ["r²SCAN+SOC single point with band energies (12 atoms, 75 k-points, with a search for the band edges over many further k-points): 44 s on 16 vCPUs (AMD EPYC)."]}}